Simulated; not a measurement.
{"formula": "Rb2YScTe4", "space_group": "P2/m", "property": "point defect", "of": {"defect": "Sc on Y's site"}, "method": {"name": "DD-RSH-CAM supercell at one k-point, with the atoms held where r²SCAN+rVV10 left them after a search in PBEsol, and corrected for its size", "program": "VASP 6.6.1, with our DFT code for the band gap and the permittivities, and pydefect 0.10.1 for the correction"}, "notes": ["Charges from +2 to −2 were calculated, in a supercell of 48 atoms whose images lie 9.8 Å apart. There, at one mean-value k-point, away from Γ, VASP relaxed 15 defect structures with PBEsol, and then, with r²SCAN+rVV10, the best at each charge that the defect held. A relaxation stops, often at its first step in the second functional, once it is predicted to gain under 4 meV more in the first or 8 meV in the second, and that gain is counted. One that runs out of steps may have up to 50 meV left. The size correction (after Kumagai and Oba) uses a static permittivity of 7.7 to 15.2 by axis.", "Where Sc has a partly filled d or f shell, its levels are less sure, since its structures and spins come from semilocal functionals, and a hybrid too can misplace such a shell.", "An electron that might trap itself beside it wasn't sought. Only the nearest neighbours are listed, so longer bonds may be left out.", "The remaining notes are on the crystal's structure and ground state.", "The gap in r²SCAN+rVV10 is typically 20 to 30% too narrow, by our tests.", "With spin–orbit coupling a gap in r²SCAN+rVV10 is usually too narrow, so it needn't be nearer the real one than the gap without."], "values": {"host_band_gap_eV": 2.18, "stable_charges": [0], "transition_levels": []}, "structure": {"cell": {"a": 7.622, "b": 4.396, "c": 8.789, "beta": 106.77}, "sites": [["Rb", "1a", 0, 0, 0], ["Rb", "1e", 0.5, 0.5, 0], ["Y", "1f", 0, 0.5, 0.5], ["Sc", "1g", 0.5, 0, 0.5], ["Te", "2m", 0.2433, 0, 0.6993], ["Te", "2n", 0.2786, 0.5, 0.306]], "relaxed_in": "r²SCAN+rVV10", "starting_structure": "a calculated one from the Alexandria database"}, "ground_state": {"method": "r²SCAN+rVV10", "program": "our DFT code", "energy_above_hull_meV_per_atom": 8, "magnetic_order": "none"}, "notes_on_the_results": {"notes": ["VASP then ran DD-RSH-CAM on one of the defect's structures and on the perfect cell, with the atoms held. Those are the states that were stable in r²SCAN or might become so, with any other spin that lay lowest in PBEsol but that neither of the two could hold, and the hybrid hasn't tested any other charge. The valence-band top is the perfect cell's highest level, moved by r²SCAN's step from its k-point to the true top, and the gap of 2.2 eV is DD-RSH-CAM's by our DFT code. These values leave out spin–orbit coupling, which narrows the ground state's gap by 0.29 eV. DD-RSH-CAM's share of exact exchange falls from 100% at short range to 16% at long range, which is the inverse of the crystal's electronic permittivity, and is half way between at 0.4 Å.", "The defect is neutral at every Fermi level, with no level found in the gap. No positive state was found to be stable in the gap. No negative state was found to be stable in the gap.", "Counting from the valence-band top, the study from r²SCAN+rVV10's energies, in HSE06's gap of 1.8 eV, has no level in the gap.", "At a charge of 0, it has 6 Te at 2.97 Å, where Y had 6 Te at 3.08 Å."], "on_the_method": {"known_error": "This sort of defect wasn't checked systematically, but donors' levels deeper than 0.1 eV were 0.4 eV from measured ones on average, and anion vacancies' 0.2 eV."}}, "run_times": {"this_property": ["Our DFT code, r²SCAN DFPT permittivity and Born charges with their ground state (8 atoms, 80 k-points, further k-points of its own for the field's response): 51 s on 16 vCPUs (Intel Xeon).", "Our DFT code, RPA@r²SCAN dielectric matrix at one q-point with its ground state (8 atoms, 2 k-points, 1,176 empty bands, 150 eV screening cutoff): 33 s on 16 vCPUs (Intel Xeon).", "Our DFT code, DD-RSH-CAM single point (8 atoms, 48 k-points): 1.9 min on 16 vCPUs (Intel Xeon).", "Our DFT code, DD-RSH-CAM's screened stand-in single point with band energies (8 atoms, 48 k-points, bands at 2 k-points): 61 s on 16 vCPUs (AMD EPYC).", "Our DFT code, r²SCAN single point, 2 runs (8 atoms): 12 s (36 k-points) and 16 s (140 k-points) on 4 vCPUs (Intel Xeon).", "Our DFT code, r²SCAN single point with band energies (8 atoms, 36 k-points, bands at 96 k-points): 5 s on 16 vCPUs (AMD EPYC).", "Our DFT code, r²SCAN single point with band energies, 2 runs (8 atoms): 12 s (36 k-points, bands at 21 k-points) and 15 s (72 k-points, bands at 4 k-points) on 4 vCPUs (Intel Xeon).", "Our DFT code, HSE06 single point with band energies (8 atoms, 48 k-points, bands at 2 k-points): 2.4 min on 16 vCPUs (Intel Xeon).", "Our DFT code, r²SCAN DFPT Γ-point phonons, permittivity and Born charges with their ground state (8 atoms, 80 k-points, further k-points of its own for the field's response): 43 s on 16 vCPUs (AMD EPYC).", "pydefect, finite-size charge corrections, 14 runs: 2 to 8 s each on 4 vCPUs (AMD EPYC), summing to 41 s.", "Its runs, timed or not, include those on the perfect crystal, and the semilocal search for the defect's structures."]}}